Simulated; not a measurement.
{"formula": "Sr2YbPaO6", "space_group": "R-3m", "property": "relaxed structure and formation energy", "method": {"name": "r²SCAN", "program": "dft", "known_error": "On compounds of Pa to Cm in our tests, with or without rVV10, it missed over 50 measured formation enthalpies by 0.07 to 0.08 eV per atom and 147 volumes by 2.2% on average. Its competing phases and elements may have used any of our builds. Put on one zero, their energies agreed within 0.13 meV per atom in nine of ten, but about one magnetic run in fifty ended in another state."}, "notes": ["A learned potential took the relaxation's first steps, and DFT finished it. No distortion of lower symmetry was looked for, except any that an order of spins or orbitals brings, so the crystal may be unstable against one.", "The values with spin–orbit coupling rest on a further run, with no atom moved and the spins started along c. All the others leave it out. With Pa to Cm we haven't tested the coupling's effect on the formation energy against measurement, and it can differ much between functionals and between programs.", "The hull is built from a list of measured and predicted phases of these elements, in the same method. Most of those were relaxed by a learned potential and then loosely by DFT, which in a few left the potential's cell as it was.", "In our tests the cohesive energies of Th to Cm missed by up to 1 eV per atom.", "The formation energy is relative to fcc Sr (ferromagnetic in r²SCAN, unlike the real metal; the moments lower that metal by about 8 meV per Sr atom), fcc Yb, tetragonal Pa and O₂ molecules.", "Our list of phases has no other structure of this formula, so none was compared.", "Few compounds of Pa have been made, so a missing competing phase is likelier than usual.", "r²SCAN binds trivalent Yb too weakly, by about 0.6 eV for each Yb atom beyond its usual error, and divalent YbCl₂ by 0.4, in our tests against measurement. It also puts Yb's filled 4f levels too high, which narrows the gap of a compound of divalent Yb or closes it.", "Protactinium has no stable isotope, so this crystal is radioactive.", "Beside the open 4f shell of trivalent Ce, Eu or Yb, the gap in r²SCAN usually opens at the 4f levels, and was 4 to 8 times too narrow in our tests on five oxides.", "With spin–orbit coupling a gap in r²SCAN is usually too narrow, so it needn't be nearer the real one than the gap without.", "r²SCAN can choose the wrong magnetic order, or give one to a crystal that really has none."], "caution": "Some of these results are doubtful; see the notes after them.", "structure": {"cell": {"a": 6.082, "c": 15.252}, "sites": [["Sr", "6c", 0, 0, 0.2725], ["Yb", "3a", 0, 0, 0], ["Pa", "3b", 0, 0, 0.5], ["O", "18h", 0.1589, 0.8411, 0.5895]], "relaxed_in": "r²SCAN", "before_relaxation": {"source": "a guess, made by putting other elements into a known structure and scaling its cell", "space_group": "Fm-3m", "cell": {"a": 8.684}, "sites": [["Sr", "8c", 0.25, 0.25, 0.25], ["Yb", "4a", 0, 0, 0], ["Pa", "4b", 0.5, 0.5, 0.5], ["O", "24e", 0.265, 0, 0]]}}, "values": {"formation_energy_eV_per_atom": -3.417, "energy_above_hull_meV_per_atom": 102, "cohesive_energy_eV_per_atom": 6.32, "band_gap_eV": 0.96, "gap_is_direct": false, "least_direct_gap_eV": 1.04, "density_g_per_cm3": 6.88, "volume_Å3_per_atom": 16.29, "magnetic_order": "ferromagnetic", "kind_of_order_is_decided_in_this_method": false, "net_moment_μB_per_formula_unit": 1.0, "formation_energy_with_spin_orbit_eV_per_atom": -3.443, "band_gap_with_spin_orbit_eV": 0.69, "dimensions_of_bonding": 3, "is_polar": false, "nearest_neighbours_Å": {"Pa–O": 2.16, "Yb–O": 2.18, "Sr–O": 2.69}, "neighbours": {"Sr": "12 O (3 at 2.69, 6 at 3.05 and 3 at 3.50 Å) and 1 Pa at 3.47 Å [SrO₁₂ cuboctahedron]", "Yb": "6 O at 2.18 Å [YbO₆ octahedron, angles 86 to 94°]", "Pa": "6 O at 2.16 Å [PaO₆ octahedron, angles 84 to 96°]", "O": "1 Pa at 2.16 Å, 1 Yb at 2.18 Å and 4 Sr (1 at 2.69, 2 at 3.05 and 1 at 3.50 Å)"}, "shortest_distances_of_other_pairs_Å": {"Sr–Yb": 3.63, "Sr–Sr": 3.97}, "lowest_mixture_of_other_formulas": [{"formula": "Sr4Pa2O9", "space_group": "P2_1/c", "share_of_atoms": 0.5, "formation_energy_eV_per_atom": -3.536, "structure_is_by_analogy": true}, {"formula": "SrYb2O4", "space_group": "Pnma", "share_of_atoms": 0.35, "formation_energy_eV_per_atom": -3.348, "structure_is_from": "the Materials Project"}, {"formula": "SrPa2O6", "space_group": "C2/m", "share_of_atoms": 0.15, "formation_energy_eV_per_atom": -3.865, "structure_is_from": "our own calculations"}], "energy_above_that_mixture_meV_per_atom": 102}, "notes_on_the_results": {"notes": ["Another state ties with parallel spins, which are shown by convention.", "The lowest orders that were compared lie within 1 meV per magnetic atom of each other, so in this method the crystal would order only below about 10 K, if at all, unless other pairs of spins couple more strongly.", "The crystal's relaxation began in space group Fm-3m with 10 atoms in the primitive cell, and didn't keep that symmetry.", "Through its 12 O, Sr shares faces with 6 Sr, 4 Yb and 4 Pa, and corners with 12 Sr. Through its 6 O, Yb shares faces with 8 Sr, and corners with 6 Pa. Through its 6 O, Pa shares faces with 8 Sr, and corners with 6 Yb.", "The magnetic order is undecided, since the lowest states are too close to rank with confidence.", "The gap depends on the order: in r²SCAN and on the same k-points, another state, with opposed spins and no net moment, has a gap that is 0.13 eV wider.", "The starting structure's symmetry leaves electrons in a partly filled degenerate level, so strains that split it were tried too, and led to this state.", "Spin–orbit coupling, which the search of orders leaves out, splits an f shell's levels by itself, so the real crystal may gain nothing by distorting.", "The band gap is indirect, from the zone-boundary point k = (0, 0.5, 1) to the zone-boundary point k = (0.5, 0, 0.5). Both edges of the gap belong to the minority spin. The least direct gap within one spin lies at a point near k = (0.25, 0.48, 0.55). Here k is in the reciprocal axes of the conventional cell."]}, "run_times": {"relaxation_and_ground_state": ["The learned potential PET-MAD, first guess at the structure, which DFT may not use (10 atoms): 14 s on 4 vCPUs (AMD EPYC).", "r²SCAN single point, 11 runs: from 12 s (10 atoms, 4×4×4 k-mesh, spin-polarised) to 2.9 min (20 atoms, 64 k-points, spin-polarised, light settings) on 4 vCPUs (Intel Xeon), summing to 9.3 min.", "r²SCAN relaxation (10 atoms, 6×6×6 k-mesh, spin-polarised, 5 steps): 47 s on 16 vCPUs (Intel Xeon).", "r²SCAN single point, 6 runs (spin-polarised): from 13 s (10 atoms, 4×4×4 k-mesh, light settings) to 45 s (20 atoms, 32 k-points, light settings) on 4 vCPUs (Intel Xeon), summing to 2.9 min.", "r²SCAN single point, 2 runs (20 atoms, 108 k-points, spin-polarised): 13 to 14 s each on 16 vCPUs (Intel Xeon).", "r²SCAN relaxation, 2 runs (spin-polarised): 14 s (10 atoms, 5×5×5 k-mesh, 10 steps) and 18 s (20 atoms, 32 k-points, 8 steps) on 16 vCPUs (Intel Xeon).", "r²SCAN single point with band energies, 2 runs (10 atoms, 6×6×6 k-mesh, spin-polarised): 8 s (bands at 101 k-points) and 12 s (bands at 44 k-points) on 16 vCPUs.", "r²SCAN single point with band energies, 2 runs (10 atoms, spin-polarised): 15 s (4×4×4 k-mesh, bands at 16 k-points) and 23 s (6×6×6 k-mesh, bands at 15 k-points) on 4 vCPUs (Intel Xeon).", "r²SCAN+SOC single point with band energies, 2 runs (10 atoms, 4×4×4 k-mesh): 18 s (with a search for the band edges over many further k-points) and 25 s (bands at 16 k-points) on 16 vCPUs (Intel Xeon).", "Together these used 97 vCPU-minutes."]}}